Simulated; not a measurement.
{"formula": "Cd3Zn2TeSe4", "space_group": "Imm2", "property": "spin–orbit splittings at the band edges", "method": {"name": "r²SCAN with spin–orbit coupling", "program": "dft", "known_error": "In our tests on 11 semiconductors with no atom heavier than tellurium, r²SCAN's split-off energies were typically 5% under the measured ones (in Carrier and Wei, arXiv:cond-mat/0403409), while its gaps are usually too narrow, and its spin splittings have had only one test against measurement (Sakano et al., arXiv:1205.3005)."}, "notes": ["The bands, and so the gap, were made self-consistent with spin–orbit coupling, with no atom moved.", "The remaining notes are on the crystal's structure and ground state.", "Without spin–orbit coupling, a narrow gap in r²SCAN+rVV10 of a compound of Sb, Te, Hg or Tl can be too wide as well as too narrow."], "structure": {"cell": {"a": 4.215, "b": 21.477, "c": 5.929}, "sites": [["Cd", "2a", 0, 0, 0], ["Cd", "4d", 0, 0.3863, 0.0332], ["Zn", "4d", 0, 0.2042, 0.0311], ["Te", "2b", 0, 0.5, 0.804], ["Se", "4d", 0, 0.1101, 0.8001], ["Se", "4d", 0, 0.2904, 0.7558]], "relaxed_in": "r²SCAN+rVV10", "starting_structure": "a calculated one, made by putting other elements into a structure from the Materials Project or the Crystallography Open Database and relaxing it with the learned potential PET-OMat"}, "values": {"r²SCAN_gap_without_the_coupling_eV": 0.86, "r²SCAN_gap_with_the_coupling_eV": 0.8, "valence_top_at": "Γ", "conduction_bottom_at": "Γ", "valence_spin_splitting_meV": 4, "valence_spin_splitting_coefficient_α_eV_Å": 0.41, "conduction_spin_splitting_meV": 0, "conduction_spin_splitting_coefficient_α_eV_Å": 0.07}, "ground_state": {"method": "r²SCAN+rVV10", "program": "dft", "energy_above_hull_meV_per_atom": 29, "magnetic_order": "none"}, "notes_on_the_results": {"notes": ["Without the coupling, neither edge is a threefold level that lies clear of the other bands, so no split-off energy is given.", "Spins at the valence edge: the band's two branches lie 4.3 meV apart. The edge lies 0.005 Å⁻¹ from Γ, where time reversal makes them meet, and 1.2 meV higher than the band there. Near Γ they part by 2αk, with a linear coefficient α of 0.41 eV Å along [1 0 0], 0.05 along [0 1 0], and next to nothing at right angles to both. The spins keep mostly to one axis, along [0 1 0]. Their component along it makes up 99% of their squared length, with each direction of k weighted by its splitting squared. By the same measure, Rashba's pattern makes up 61%.", "Spins at the conduction edge: the band's two branches lie within 1 meV of each other. Near Γ they part by 2αk, with a linear coefficient α of 0.07 eV Å along [1 0 0] and next to nothing across it. The spins keep mostly to one axis, along [0 1 0]. Their component along it makes up 94% of their squared length, with each direction of k weighted by its splitting squared. By the same measure, Rashba's pattern makes up 74%."]}, "run_times": {"this_property": ["r²SCAN single point, 2 runs (10 atoms): 22 s (40 k-points) and 48 s (200 k-points) on 4 vCPUs (Intel Xeon).", "r²SCAN single point with band energies (10 atoms, 80 k-points, bands at 108 k-points): 19 s on 16 vCPUs (Intel Xeon).", "r²SCAN single point with band energies (10 atoms, 80 k-points, bands at 16 k-points): 49 s on 4 vCPUs (Intel Xeon).", "r²SCAN+SOC single point with band energies (10 atoms, 64 k-points, with a search for the band edges over many further k-points): 94 s on 16 vCPUs (Intel Xeon).", "Together these used 38 vCPU-minutes."]}}